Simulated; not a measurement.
{"formula": "SrZn(OH)4·H2O", "space_group": "P-1", "property": "electronic permittivity and Born charges", "method": {"name": "HSE06 perturbation theory, with the ions held, on the structure from r²SCAN", "program": "dft", "known_error": "In our tests of HSE06 on 19 crystals without moments, the electronic permittivity was typically 2% from the measured one, and at worst 35% too low, but no tested crystal was molecular or hydrogen-bonded."}, "notes": ["The indices and the reflectance, at normal incidence, hold well below the gap and above the vibrations, and the polarisability is by Clausius and Mossotti's relation. A single permittivity is a mean over directions, and the single index and the reflectance follow from the mean electronic permittivity. The principal indices are listed lowest first, and the birefringence is their spread.", "Tensors have x along a and y in the plane of a and b, and a Born tensor is that of the atom at its site's listed position, with a row for each direction of the field. An element's sites are numbered in the structure's order.", "The structure's stability wasn't tested in HSE06.", "The remaining notes are on the crystal's structure and ground state.", "The gap in r²SCAN is typically 20 to 30% too narrow, by our tests."], "structure": {"cell": {"a": 6.166, "b": 6.324, "c": 7.764, "alpha": 74.98, "beta": 65.69, "gamma": 71.86}, "sites": [["Sr", "2i", 0.058, 0.4071, 0.2523], ["Zn", "2i", 0.4049, 0.7608, 0.23], ["O", "2i", 0.1771, 0.7861, 0.106], ["O", "2i", 0.1829, 0.8961, 0.7098], ["O", "2i", 0.247, 0.3256, 0.9091], ["O", "2i", 0.2805, 0.5144, 0.4307], ["O", "2i", 0.3341, 0.0324, 0.3393], ["H", "2i", 0.0511, 0.017, 0.7782], ["H", "2i", 0.1813, 0.1985, 0.9255], ["H", "2i", 0.236, 0.8129, 0.9682], ["H", "2i", 0.234, 0.9575, 0.5692], ["H", "2i", 0.4194, 0.3987, 0.4448], ["H", "2i", 0.49, 0.0598, 0.3182]], "relaxed_in": "r²SCAN", "starting_structure": "a calculated one from the Materials Project"}, "values": {"electronic_permittivity": 2.43, "refractive_index": 1.56, "principal_refractive_indices": [1.548, 1.563, 1.569], "birefringence": 0.021, "reflectance_below_the_gap": 0.048, "electronic_polarisability_Å3_per_formula_unit": 10.0, "electronic_permittivity_tensor": [[2.45, -0.01, -0.01], [-0.01, 2.4, 0.02], [-0.01, 0.02, 2.46]], "born_charges_e": [{"site": "Sr", "mean": 2.36, "tensor": [[2.27, 0.01, 0.07], [0.02, 2.44, -0.02], [0.07, 0.03, 2.36]]}, {"site": "Zn", "mean": 1.88, "tensor": [[2.06, 0.07, -0.03], [0.04, 1.83, -0.03], [-0.07, 0, 1.75]]}, {"site": "O1", "mean": -1.45, "tensor": [[-1.59, 0.03, -0.12], [0.04, -1.46, -0.01], [-0.13, 0, -1.3]]}, {"site": "O2", "mean": -1.38, "tensor": [[-1.26, 0, 0.15], [-0.06, -1.13, -0.26], [0.12, -0.12, -1.76]]}, {"site": "O3", "mean": -1.4, "tensor": [[-1.53, 0.24, 0.11], [0.31, -1.15, -0.12], [0.13, -0.13, -1.52]]}, {"site": "O4", "mean": -1.37, "tensor": [[-1.3, -0.2, 0.03], [-0.21, -1.24, 0.1], [0.08, 0.06, -1.56]]}, {"site": "O5", "mean": -1.47, "tensor": [[-1.19, 0.01, -0.04], [0, -1.61, -0.08], [-0.06, -0.05, -1.6]]}, {"site": "H1", "mean": 0.64, "tensor": [[0.48, -0.31, -0.24], [-0.26, 0.85, 0.47], [-0.17, 0.4, 0.58]]}, {"site": "H2", "mean": 0.36, "tensor": [[0.44, 0.01, 0.04], [-0.04, 0.3, -0.02], [0.04, -0.05, 0.34]]}, {"site": "H3", "mean": 0.39, "tensor": [[0.35, 0.01, 0.11], [0.02, 0.3, -0.03], [0.06, -0.05, 0.51]]}, {"site": "H4", "mean": 0.7, "tensor": [[0.31, 0.03, -0.03], [0.03, 0.25, -0.04], [-0.08, -0.14, 1.55]]}, {"site": "H5", "mean": 0.33, "tensor": [[0.34, 0.07, 0.02], [0.05, 0.31, 0.04], [0.04, 0.04, 0.33]]}, {"site": "H6", "mean": 0.41, "tensor": [[0.62, 0.02, -0.07], [0.06, 0.3, 0], [-0.02, 0, 0.31]]}]}, "ground_state": {"method": "r²SCAN", "program": "dft", "energy_above_hull_meV_per_atom": 0, "magnetic_order": "none"}, "run_times": {"this_property": ["HSE06 single point (26 atoms, 12 k-points): 12 s on 16 vCPUs (Intel Xeon).", "HSE06 DFPT permittivity and Born charges with their ground state (26 atoms, 12 k-points, further k-points of its own for the field's response): 1.9 min on 16 vCPUs (Intel Xeon).", "Together these used 34 vCPU-minutes."]}}